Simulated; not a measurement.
{"what": "the O 1s, Ti 2p and N 1s XPS lines at a defect", "defect": "interstitial O", "place": "in the electrode's outer plane at interface 1", "stack": "monoclinic HfO₂(010) between TiN(001) electrodes with 7.5 more O per nm²", "series": ["XPS lines: Interstitial O, in a stack of monoclinic HfO₂(010) between TiN(001) electrodes with 7.5 more O per nm², by its depth", "XPS lines: Interstitial O at the interface, for monoclinic HfO₂ between electrodes, by the electrode", "XPS lines: Interstitials at interface 1, in a stack of monoclinic HfO₂(010) between TiN(001) electrodes with 7.5 more O per nm², by the element"], "model": "The clean cell has 304 atoms and an area of 107 Å², with sides of 10.6 and 10.7 Å. It repeats the electrode and the oxide with no vacuum, so it's a shorted capacitor with two interfaces, whose outer planes of metal are 21.9 Å apart. The electrode is 5 atomic planes of rock-salt TiN(001). It's strained by +2.5% and −3.0% in the plane, to fit the oxide, which has r²SCAN's lattice. The oxide has 8 O atoms beyond its formula for each interface. From interface 1 to 2, its planes of 8 cations have 16, 16, 16, 16, 16, 16, 16 and 16 O atoms before, between and after them. The learned potential PET-MAD annealed its faces from 2200 K, with springs that kept the electrode whole and the layers from mixing. r²SCAN took the lowest of 3 such stacks, tried 14 local disturbances on it (none of the last round lowered it by over 0.06 eV), and relaxed its atoms and period. It is one model, and a real interface has many structures.", "method": "XPS binding energies by ΔSCF in VASP 6.6.1, with plane waves to 420 eV and PAW potentials, in the meta-GGA r²SCAN, the meta-GGA LAK and the GGA PBEsol, each self-consistent. A binding energy is the total energy with one core electron taken from one atom, less the ground state's, with the atoms held. The valence electrons relax about the hole. The hole is spherical and has no spin, and the other core electrons are frozen, so there are no multiplets, spin–orbit splittings, satellites or widths. The structures were relaxed beforehand in our DFT code's r²SCAN. The runs have the one k-point (¼, ¼, 0), 0.2 eV of Gaussian smearing and no spin. The electron goes to the Fermi level, so the cell stays neutral. The hole's periodic images are removed by this study's own model of a Gaussian charge between grounded plates, with the oxide's calculated optical permittivity. The metal's electrons screen the hole, partly on its own atom, whose gain is counted in the bands within about 1 eV of the Fermi level. Holes are made only in the metal and within about 5.5 Å of it, since in so small a cell a further one and its images can pull the oxide's conduction band down to the Fermi level. The defect has the lowest form that a search found near its site, from starts that were built by rule or proposed by learned potentials. It's named as it was built, and its bonds show what it became. Only a few of the added and near atoms have a hole. Most near ones were picked for a bond to an added atom or for the largest change of their potential in our DFT code, so they aren't typical. The Fermi level sets its charge. Its own images are removed by that model too, with the static permittivity and a charge that is fitted to the far atoms' levels. The PAW files are Hf_sv_GW, N, O and Ti_sv. Where mixing didn't settle, a run went on by direct minimisation, and any error from FEXCP is that first try's.", "known_errors": "Against measurements, this study's HSE06 values (r²SCAN's at metals) were off on average by 0.32 eV (28.4%) in 55 shifts of atoms at interfaces or defects (with the right sign in 50 of the 51 of 0.3 eV or more), 0.33 eV (12.1%) in 16 shifts between layers (with the right sign in 16 of the 16 of 0.3 eV or more) and 0.42 eV (42% of a typical shift of 1 eV) in 38 lines counted from another element's or from a metal's Fermi level. Our marks are 25% with nine right signs in ten for each of the first two groups, and 0.5 eV for the third. By those, the first misses. Without GeO₂'s values, whose miss led us to change Ge's PAW file, the first group was 0.29 eV (26.6%) off, and the first misses. 49 more measured values have no calculated one. A measured peak's assignment to a bonding is itself often inferred, and some were measured on another shell, as Ga's and Ge's 3d. Of the shifts in the first two groups, O's 12 were 0.50 eV (32.1%) off. As a test of the frozen core, HSE06's shifts between gas molecules were set against all-electron ΔSCF in PySCF: O 1s was, on average over 15 shifts, 0.02 eV (1%) off; Ti 2p was, in one shift, 0.29 eV (7%) too large; N 1s was, on average over 5 shifts, 0.07 eV (2%) off. The oxide's binding energies include this model's interface dipole, and are probably too high: against 18 measurements, such stacks' barriers for electrons in our DFT code's HSE06 were 0.8 eV off on average (25%) with oxidised interfaces and 1.3 eV (42%) with stoichiometric ones, mostly too low. In r²SCAN, in two stacks on Ru, a 4 × 4 mesh of k-points lowered the metal's line by 0.12 to 0.13 eV, which can be most of a metal atom's shift, and six of the oxide's by up to 0.06 eV (6% of a shift of 1 eV). In four stacks, twice the area moved eight of the oxide's lines by −0.07 to +0.12 eV. It raised most those whose hole draws part of an electron into the oxide, as happens where the barrier is low. ", "notes": ["With the defect, N100 lies 2.1 Å from its own site in the clean stack; the added O305 has taken the site of N100; 12 bonds beyond the defect's own atoms have formed or broken, so the changes include a rearrangement of the stack."], "conventions": "A shift is positive where the binding energy is higher, and counts from a layer's mean line in the clean stack: O 1s from that of the monoclinic HfO₂(010) and Ti 2p and N 1s from that of the electrode. A mean line is that of the layer's regular inner atoms, with their mean initial state and the mean screening of up to three of them. In the oxide they are those 3 to 5.5 Å from the metal, which screens them more than it would a thick film, and so unevenly that this zero is uncertain by a few tenths of an eV. A shift's initial-state part is that of the core's Kohn–Sham level in the ground state, and its final-state part is the rest, which comes from how the hole is screened. Each binding energy is calculated as a difference from the same line in a gas, and put on an absolute scale by the measured O 1s at 539.9 eV in H₂O (as given in Huang, J. Chem. Theory Comput., 20, 7990, 2024), Ti 2p₃/₂ at 465.4 eV in TiCl₄ (as given in Kahk, Faraday Discuss., 236, 364, 2022) and N 1s at 405.56 eV in NH₃ (as given in Huang, J. Chem. Theory Comput., 20, 7990, 2024). A shift uses no measured value. Bader charges are our DFT code's, in r²SCAN, without the hole. Atoms keep their numbers in the clean stack. A depth counts from the plane that divides two layers, which an interface's own atoms can lie on either side of. Added atoms follow the last. A change is an atom's binding energy with the defect, less its own in the clean stack. Places in Å count from the defect's centre, with z across the layers.", "mean_lines_of_the_clean_stack": [{"line": "Ti 2p", "layer": "electrode", "inner_atoms": 12, "of_which_a_hole_counts_in_the_mean": 1, "shift_eV": "the zero", "Ti 2p₃/₂ binding energy from the Fermi level, eV": {"r²SCAN": 455.15, "LAK": 455.02, "PBEsol": 455.58}, "standard_deviation_of_their_initial_state_shifts_in_PBEsol_eV": 0.04}, {"line": "N 1s", "layer": "electrode", "inner_atoms": 12, "of_which_a_hole_counts_in_the_mean": 1, "shift_eV": "the zero", "N 1s binding energy from the Fermi level, eV": {"r²SCAN": 397.06, "LAK": 397.0, "PBEsol": 397.29}, "standard_deviation_of_their_initial_state_shifts_in_PBEsol_eV": 0.08}, {"line": "O 1s", "layer": "monoclinic HfO₂(010)", "inner_atoms": 32, "of_which_a_hole_counts_in_the_mean": 3, "shift_eV": "the zero", "O 1s binding energy from the Fermi level, eV": {"r²SCAN": 530.64, "LAK": 530.63, "PBEsol": 530.7}, "standard_deviation_of_their_initial_state_shifts_in_PBEsol_eV": 0.21, "part of the line that is screening by the other layers, in the continuum model, eV": -0.27}], "the_same_atoms_in_the_clean_stack": [{"atom": "Ti85", "place": "2.1 Å into the electrode from the electrode's outer plane at interface 1", "bonds_angstrom": {"N100": 1.924, "N79": 2.055, "N80": 2.121, "N74": 2.123, "N73": 2.143, "N52": 2.318}, "bader_charge": 1.97, "Ti 2p shift, eV": {"r²SCAN": 0.46, "LAK": 0.5, "PBEsol": 0.35}, "parts_of_PBEsol's_shift_eV": {"initial_state": 0.17, "final_state": 0.18}, "Ti 2p₃/₂ binding energy from the Fermi level, eV": {"r²SCAN": 455.6, "LAK": 455.52, "PBEsol": 455.93}}, {"atom": "N100", "place": "in the electrode's outer plane at interface 1", "bonds_angstrom": {"Ti85": 1.924, "Ti111": 2.157, "Ti104": 2.164, "Ti112": 2.175}, "bader_charge": -1.55, "N 1s shift, eV": {"r²SCAN": -1.01, "LAK": -1.04, "PBEsol": -0.99}, "parts_of_PBEsol's_shift_eV": {"initial_state": -0.89, "final_state": -0.1}, "N 1s binding energy from the Fermi level, eV": {"r²SCAN": 396.05, "LAK": 395.96, "PBEsol": 396.3}}], "with_the_defect": [{"place": "0.3 Å into the electrode from the electrode's outer plane at interface 1", "new_bonds_angstrom": {"Ti85–O305": 2.1, "Ti92–N100": 2.02, "N99–Ti103": 2.43, "N100–N107": 1.4, "Ti103–O305": 2.27, "Ti104–O305": 2.06, "Ti111–O121": 2.13, "Ti111–O305": 1.98, "Ti119–O289": 2.38}, "broken_bonds_angstrom": {"N79–Ti111": 3.13, "Ti85–N100": 3.21, "N100–Ti104": 4.13, "N106–Ti111": 2.86, "N107–Ti111": 3.12, "N108–Ti119": 2.83, "Ti118–O293": 2.75}, "atoms_with_a_hole": [{"atom": "O305", "which": "added", "place": "0.3 Å into the electrode from the electrode's outer plane at interface 1", "bonds_angstrom": {"Ti111": 1.98, "Ti104": 2.056, "Ti85": 2.1, "Ti103": 2.267}, "bader_charge": -1.29, "O 1s shift, eV": {"r²SCAN": -0.27, "LAK": -0.25, "PBEsol": -0.24}, "parts_of_PBEsol's_shift_eV": {"initial_state": 0.67, "final_state": -0.91}, "O 1s binding energy from the Fermi level, eV": {"r²SCAN": 530.37, "LAK": 530.38, "PBEsol": 530.46}}, {"atom": "Ti85", "which": "bonded to the added O", "place": "2.3 Å into the electrode from the electrode's outer plane at interface 1", "bonds_angstrom": {"N79": 2.055, "O305": 2.1, "N73": 2.106, "N52": 2.11, "N74": 2.115, "N80": 2.142}, "bader_charge": 1.96, "Ti 2p shift, eV": {"r²SCAN": 0.34, "LAK": 0.36, "PBEsol": 0.28}, "parts_of_PBEsol's_shift_eV": {"initial_state": 0.28, "final_state": 0.0}, "Ti 2p₃/₂ binding energy from the Fermi level, eV": {"r²SCAN": 455.49, "LAK": 455.39, "PBEsol": 455.86}, "change_eV": {"r²SCAN": -0.12, "LAK": -0.13, "PBEsol": -0.07}, "parts_of_PBEsol's_change_eV": {"initial_state": 0.11, "final_state": -0.18}}, {"atom": "N100", "which": "2.6 Å from the defect's centre", "place": "in the electrode's outer plane at interface 1", "bonds_angstrom": {"N107": 1.403, "Ti112": 2.013, "Ti92": 2.017, "Ti111": 2.074}, "bader_charge": -0.97, "N 1s shift, eV": {"r²SCAN": 0.49, "LAK": 0.5, "PBEsol": 0.4}, "parts_of_PBEsol's_shift_eV": {"initial_state": 0.03, "final_state": 0.37}, "N 1s binding energy from the Fermi level, eV": {"r²SCAN": 397.55, "LAK": 397.49, "PBEsol": 397.69}, "change_eV": {"r²SCAN": 1.5, "LAK": 1.54, "PBEsol": 1.39}, "parts_of_PBEsol's_change_eV": {"initial_state": 0.92, "final_state": 0.47}}], "near_atoms_angstrom": {"O305": [0.0, 0.0, 0.0], "Ti111": [1.68, -0.4, 0.97], "Ti104": [-2.03, 0.15, 0.26], "Ti85": [0.1, -0.35, -2.07], "Ti103": [0.22, 2.12, 0.77], "O121": [0.51, 0.84, 2.25], "N100": [1.3, -2.29, 0.19], "N99": [2.39, 1.34, -0.01], "N97": [-1.7, 2.17, -0.05], "N73": [0.38, 1.74, -2.13], "N74": [-1.97, 0.05, -2.03], "N101": [-2.28, -2.03, -0.02], "O290": [-2.13, 0.37, 2.15], "N79": [2.11, -0.79, -2.1], "O292": [1.15, -1.41, 2.53], "Ti112": [-0.36, -2.98, 1.09], "N80": [-0.24, -2.46, -2.15]}, "PBEsol's initial-state changes of the near atoms' lines, with no hole, eV": {"Ti111 2p": -0.05, "Ti104 2p": 0.04, "Ti85 2p": 0.11, "Ti103 2p": 0.07, "O121 1s": 0.42, "N100 1s": 0.92, "N99 1s": 0.14, "N97 1s": 0.13, "N73 1s": 0.14, "N74 1s": 0.0, "N101 1s": -0.1, "O290 1s": 0.2, "N79 1s": -0.24, "O292 1s": -0.2, "Ti112 2p": -0.46, "N80 1s": -0.09}}], "agreement_of_the_functionals_on_the_changes": {"margin": 0.1, "all methods": {"on_each_atom's_sign": {"agree": 1, "disagree": 0, "too_close_to_tell": 1}, "on_each_pair's_order": {"agree": 1, "disagree": 0}}, "LAK against r²SCAN": {"on_each_atom's_sign": {"agree": 2, "disagree": 0}, "on_each_pair's_order": {"agree": 1, "disagree": 0}, "mean_difference": 0.015, "mean_absolute_difference_as_percent_of_the_mean_size": 3.1, "mean_absolute_difference_in_changes_between_atoms_as_percent_of_their_mean_size": 3.1}, "PBEsol against r²SCAN": {"on_each_atom's_sign": {"agree": 1, "disagree": 0, "too_close_to_tell": 1}, "on_each_pair's_order": {"agree": 1, "disagree": 0}, "mean_difference": -0.03, "mean_absolute_difference_as_percent_of_the_mean_size": 9.9, "mean_absolute_difference_in_changes_between_atoms_as_percent_of_their_mean_size": 9.9}}, "median minutes for one hole on 32 CPUs, with each functional starting from the last one's orbitals": {"PBEsol": 12.9, "r²SCAN": 11.9, "LAK": 14.4}, "run_times": ["single points of the ground state in VASP, in PBEsol, then r²SCAN, then LAK, 2 runs (304 to 305 atoms): 2,887 to 3,505 s each on 32 vCPUs (AMD EPYC).", "single points with a core hole in VASP, in PBEsol, then r²SCAN, then LAK, 10 runs (304 to 305 atoms): 1,310 to 3,851 s each on 32 vCPUs (AMD EPYC, Intel Xeon)."]}